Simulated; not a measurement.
{"formula": "Na4PaHf3S8", "space_group": "R-3m", "property": "electric field gradients and quadrupole couplings", "method": {"name": "r²SCAN", "program": "dft", "known_error": "In our tests on 74 crystals, none a known magnet or with a U, 83 quadrupole couplings lay typically 10% from the measured ones, but small ones can be far off, and in four salts with nearly degenerate d orbitals Fe's Mössbauer splittings were mostly 1.6 to 3 times too large."}, "notes": ["The gradients are for atoms at rest. Vzz is the tensor's principal value of largest size. A coupling is the size of eQVzz/h, for the isotope's tabulated quadrupole moment Q (Stone, IAEA, INDC(NDS)-0833, 2021). A site's number counts its element's sites in the structure's order.", "Spin–orbit coupling is left out, which can move the gradients at and beside Pa and Hf. In our tests it moved some heavy elements' by next to nothing, and Bi's in Bi₂Se₃ by over half.", "The gradients are those of the magnetic state, whose order, uneven filling of the orbitals or slight distortion can give a site a gradient or an asymmetry that the structure's symmetry forbids. Where it makes a site's atoms differ, the largest is given. An NQR line leaves out the hyperfine field of that order, which would split it.", "The remaining notes are on the crystal's structure and ground state.", "Few compounds of Pa have been made, so a missing competing phase is likelier than usual.", "A partly filled 5f shell has several states in r²SCAN, and a calculation can end in one that is up to 0.1 eV per atom above the lowest, with another gap and another ranking of the magnetic orders. In our tests, r²SCAN's volumes for metals with moments on uranium, plutonium or americium ran from 6% too small to 15% too large.", "The ground state's moments on protactinium are the spins alone, without the orbital moments that spin–orbit coupling brings. The real moments on protactinium, and their order, may be quite different, and in many such metals they vanish.", "DFT can miss strong correlation in the 5f bands of protactinium, so the real states at the Fermi level may be quite different.", "r²SCAN can give a metal moments that are too large, or that the real one lacks, and can choose the wrong order."], "caution": "Some of these results are doubtful; see the notes after them.", "structure": {"cell": {"a": 7.403, "c": 20.393}, "sites": [["Na", "3a", 0, 0, 0], ["Na", "9e", 0.5, 0, 0], ["Pa", "3b", 0, 0, 0.5], ["Hf", "9d", 0.5, 0, 0.5], ["S", "6c", 0, 0, 0.2396], ["S", "18h", 0.1595, 0.8405, 0.0903]], "relaxed_in": "r²SCAN", "starting_structure": "a calculated one from the Alexandria database"}, "values": {"sites": {"Na1": {"Vzz_1e21_V_per_m2": -0.42, "asymmetry": 0.0, "Vzz_axis": "along c", "isotope": "23Na", "quadrupole_coupling_size_MHz": 1.07, "highest_NQR_line_MHz": 0.533}, "Na2": {"Vzz_1e21_V_per_m2": -0.31, "asymmetry": 0.64, "Vzz_axis": "along c", "isotope": "23Na", "quadrupole_coupling_size_MHz": 0.783, "highest_NQR_line_MHz": 0.417}, "Pa": {"Vzz_1e21_V_per_m2": null}, "Hf": {"Vzz_1e21_V_per_m2": 4.94, "asymmetry": 0.67, "isotope": "177Hf", "quadrupole_coupling_size_MHz": 402, "highest_NQR_line_MHz": 82.1}, "S1": {"Vzz_1e21_V_per_m2": 0.36, "asymmetry": 0.0, "isotope": "33S", "quadrupole_coupling_size_MHz": 0.596, "highest_NQR_line_MHz": 0.298}, "S2": {"Vzz_1e21_V_per_m2": -3.58, "asymmetry": 0.05, "isotope": "33S", "quadrupole_coupling_size_MHz": 6.01, "highest_NQR_line_MHz": 3.0}}}, "ground_state": {"method": "r²SCAN", "program": "dft", "energy_above_hull_meV_per_atom": 53, "magnetic_order": "antiferromagnetic"}, "notes_on_the_results": {"notes": ["In 10²¹ V/m², Vzz comes out as +1.97 (asymmetry 0.00) at Pa. That isn't given as a value, since the f shell may be partly filled, and this calculation can't be relied on for which of its orbitals are filled.", "At Hf, S1 and S2, a coarser mesh of k-points may change the gradient by up to a quarter, or by 0.04 × 10²¹ V/m² where it is small."]}, "run_times": {"this_property": ["r²SCAN single point with electric field gradients, 2 runs (32 atoms, spin-polarised): 67 s (100 k-points) and 86 s (196 k-points) on 16 vCPUs (Intel Xeon)."]}}